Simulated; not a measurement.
{"formula": "K3NdAc2Te6", "space_group": "C2/m", "property": "band gap", "method": {"name": "HSE06, without phonons or spin–orbit coupling, but for the values that name the coupling", "program": "our DFT code", "known_error": "In our tests on six semiconductors with 4f electrons in the core, HSE06's gap was narrower than the measured one, mostly an edge of absorption, by 0.35 eV on average and by up to 0.6."}, "notes": ["HSE06's band edges were sought on its k-mesh, at points where the ground state's bands lie at or near their edges, and where its own levels pointed to a narrower gap. So a place that symmetry doesn't fix is usually taken from those bands, and is only rough.", "Real 4f levels can lie within the gap, and absorb light below it.", "Coordinates of k are in the reciprocal axes of the conventional cell.", "The remaining notes are on the crystal's structure and ground state.", "Nd is calculated as trivalent, with its 4f electrons held in the core, so their moment and levels are left out. Its PAW file is pslibrary's, regenerated with an added f projector that was set by agreement with VASP.", "The ground state's values with spin–orbit coupling are our DFT code's without it, plus the changes that VASP finds in r²SCAN, since our DFT code can't add it with our PAW files that hold 4f electrons in the core."], "caution": "The crystal's structure or ground state is in some doubt; see the notes after the results.", "structure": {"cell": {"a": 21.217, "b": 4.741, "c": 9.793, "beta": 105.79}, "sites": [["K", "2a", 0, 0, 0], ["K", "4i", 0.332, 0, 0.6657], ["Nd", "2c", 0, 0, 0.5], ["Ac", "4i", 0.3354, 0, 0.1698], ["Te", "4i", 0.1569, 0, 0.5894], ["Te", "4i", 0.1716, 0, 0.0724], ["Te", "4i", 0.4975, 0, 0.2752]], "relaxed_in": "r²SCAN+rVV10", "starting_structure": "a calculated one from the Alexandria database"}, "values": {"band_gap_eV": 2.28, "gap_type": "indirect", "valence_top_at": "Γ", "conduction_bottom_at": "zone-boundary point k = (1, 0, 0)", "least_direct_gap_eV": 2.41, "least_direct_gap_at": "near k = (0.33, 0, 0)", "band_gap_with_spin_orbit_eV": 2.0, "least_direct_gap_with_spin_orbit_eV": 2.13}, "ground_state": {"method": "r²SCAN+rVV10", "program": "our DFT code", "energy_above_hull_meV_per_atom": 5, "band_gap_eV": 1.92, "band_gap_with_spin_orbit_eV": 1.64, "magnetic_order_without_4f_moments": "none"}, "notes_on_the_results": {"notes": ["The gap with spin–orbit coupling is HSE06's, less the 0.28 eV that the coupling takes from the gap in VASP's r²SCAN on this structure. That is only an estimate, and may be too wide, since VASP's band edges weren't searched for. The least direct gap with it is estimated in the same way. The coupling can't be added in our DFT code, since our PAW files with 4f electrons in the core are only scalar-relativistic.", "The remaining notes are on the crystal's structure and ground state.", "The ground state's band edges weren't searched for again with spin–orbit coupling, so its gap with that may be too wide."]}, "run_times": {"this_property": ["Our DFT code, HSE06 single point with band energies (12 atoms, 15 k-points, bands at 8 k-points): 4.2 min on 32 vCPUs (Intel Xeon)."]}}